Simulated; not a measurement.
{"formula": "Nb2O5", "space_group": "C2/c", "property": "point defect", "of": {"defect": "Hf on Nb's site"}, "method": {"name": "HSE06 supercell at one k-point, with the atoms relaxed from where r²SCAN left them after a search in PBEsol, and corrected for its size, with r²SCAN's changes of energy in a larger supercell of 168 atoms", "program": "VASP 6.6.1, with our DFT code for the band gap and the permittivities, and pydefect 0.10.1 for the correction", "known_error": "Only two deep acceptors' levels were checked, which were 0.06 and 0.13 eV deeper than measured; those tests had no larger supercell and no relaxation in the hybrid."}, "notes": ["Charges from +1 to −1 were calculated, in a supercell of 70 atoms whose images lie 9.7 Å apart. There, at one mean-value k-point, away from Γ, VASP relaxed 26 defect structures with PBEsol, and then, with r²SCAN, the best at each charge that the defect held. A relaxation stops, often at its first step in the second functional, once it is predicted to gain under 4 meV more in the first or 8 meV in the second, and that gain is counted. One that runs out of steps may have up to 50 meV left. The size correction (after Kumagai and Oba) uses a static permittivity of 17 to 58 by axis.", "Where Hf has a partly filled d or f shell, its levels are less sure, since its starting structures and spins are r²SCAN's, and a hybrid too can misplace such a shell.", "This Hf has no valence electron left to give once the defect's charge is −1, so at +1 the further holes are on the host's atoms, some of which may have formed a new bond. Only the nearest neighbours are listed, so longer bonds may be left out.", "In such a compound of Nb, HSE06's gap may be too wide as well as too narrow, and the levels' depths err with it.", "The remaining notes are on the crystal's structure and ground state.", "In a wide-gap oxide of Ti, V, Nb, Ta, Mo or W, the gap in r²SCAN is typically 0 to 15% below the measured edge of absorption, by our tests."], "caution": "Some of these results are doubtful; see the notes after them.", "values": {"host_band_gap_eV": 4.1, "stable_charges": null, "transition_levels": [{"charges": "+1/-1", "above_valence_band_eV": null, "below_conduction_band_eV": null}]}, "structure": {"cell": {"a": 12.795, "b": 4.893, "c": 5.579, "beta": 104.56}, "sites": [["Nb", "8f", 0.1403, 0.2423, 0.251], ["O", "4e", 0, 0.1058, 0.25], ["O", "8f", 0.1099, 0.4453, 0.9733], ["O", "8f", 0.2055, 0.07, 0.6281]], "relaxed_in": "r²SCAN", "starting_structure": "a measured one from the Crystallography Open Database"}, "ground_state": {"method": "r²SCAN", "program": "our DFT code", "energy_above_hull_meV_per_atom": 0, "magnetic_order": "none"}, "notes_on_the_results": {"notes": ["VASP then relaxed the perfect cell and three of the defect's structures in HSE06, on the same lattice. The perfect cell's atoms moved by up to 0.05 Å, which gained 0.19 eV, and the defect's structures were given the same moves beforehand. The valence-band top is the perfect cell's highest level, moved by r²SCAN's step from its k-point to the true top. The gap of 4.10 eV is HSE06's by our DFT code on r²SCAN's structure, plus the 0.03 eV by which relaxing widened it at the cell's k-point.", "The study in r²SCAN has these doubts. At a charge of +1, but for the move of the valence-band top to HSE06's, holes are bound hardly more deeply than in the perfect crystal, if at all, and may lie on the host. So that charge isn't counted. Whether a charge more positive than −1 is stable isn't known, since that turns on an energy that this method can't give. The hybrid started only from its structures, so a level beside a charge of +1 isn't settled here either.", "With r²SCAN, VASP also relaxed the states that are stable or nearly so in a larger supercell, of 168 atoms whose images lie 12.8 Å apart, and corrected them likewise. That changed their energies by +0.06 eV at +1, 0.00 eV at 0 and +0.01 eV at −1. HSE06 wasn't run in that cell, and its energies at those charges are given the same changes.", "As the Fermi level rises through the gap, the defect's charge seems to go from +1 to −1. (+1/−1) isn't settled, and came out 0.99 eV above the valence-band top and 3.10 eV below the conduction-band bottom. It takes more than one electron at once, but there the charge 0 lies 0.05 eV higher, so near that a negative U isn't shown.", "Counting from the valence-band top, the study from r²SCAN's energies, in HSE06's gap of 4.07 eV on r²SCAN's structure, has (+1/−1) at 0.89 eV. Not all of that study's levels are settled.", "At a charge of −1, it has 6 O at 1.94 to 2.20 Å, where Nb had 6 O at 1.78 to 2.22 Å. At a charge of +1, it has 6 O at 1.94 to 2.21 Å, where Nb had 6 O at 1.78 to 2.22 Å, and one O atom has moved 0.7 Å off its site.", "The defect's own relaxation in HSE06 gained 0.03 eV at +1, 0.04 eV at 0 and 0.01 eV at −1.", "The following capture's numbers are only for information, and aren't settled, since one of its two states isn't counted as stable. At a charge of 0 the defect can capture an electron from the conduction-band bottom, which frees 3.15 eV. The atoms then move, by 3.2 amu^½ Å in mass-weighted distance, and give 1.48 eV to phonons, so the emission peaks at 1.68 eV. Of that relaxation, 0.32 eV is the correction for the cell's size, mostly for the ions' polarisation beyond it. The motion and its forces are only those within the cell. By the forces that set off that motion, the phonons' mean energy is 51 meV, and so the Huang–Rhys factor is 29. That makes the band 0.65 eV wide at half its height in the cold, and 0.74 eV at 300 K. The two states' parabolas cross 0.48 eV up, which is the classical barrier to capture without light. Any error in HSE06's gap passes into these energies. This capture is at the level (0/−1), 0.94 eV above the valence-band top and 3.15 eV below the conduction-band bottom. That isn't among the levels above, since the state at a charge of 0 misses being stable by 0.05 eV where it comes nearest. In that state, with one unpaired electron and 74% of the atoms' spin on one O, it has 6 O at 1.98 to 2.14 Å, where Nb had 6 O at 1.78 to 2.22 Å."]}, "run_times": {"this_property": ["Our DFT code, r²SCAN single point (14 atoms, 60 k-points): 4 s on 4 vCPUs (AMD EPYC).", "Our DFT code, HSE06 single point with band energies (14 atoms, 36 k-points, bands at 7 k-points): 54 s on 16 vCPUs (AMD EPYC).", "Our DFT code, r²SCAN single point with band energies (14 atoms, 120 k-points, bands at 4 k-points): 5 s on 4 vCPUs (AMD EPYC).", "Our DFT code, r²SCAN DFPT Γ-point phonons, permittivity and Born charges with their ground state (14 atoms, 60 k-points, 60-point k-mesh for the density and further k-points of its own for the field's response): 16 s on 16 vCPUs (AMD EPYC).", "pydefect, finite-size charge corrections, 40 runs: 2 to 4 s each on 4 vCPUs, summing to 99 s.", "Its runs, timed or not, include those on the perfect crystal, and the semilocal search for the defect's structures."]}}